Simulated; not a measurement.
{"series": "desorption of a radical, as the reaction changes (crystal: InN; face: (0001)-2×2 with N adatoms; cover of the other sites: H; other atom's group: H)", "what_changes": "the reaction", "about": "These values are gathered from the members' own records, and the series may have further members that aren't given here. A pair of members is compared in the methods that have both. The methods disagree on it if two put it in opposite orders, each by more than any stated margin, and it's otherwise too close to tell if one is within that margin. Signs are counted likewise. A percentage is null where the mean size is within the margin. Agreement between methods doesn't show that they're right.", "quantities": [{"quantity": "the desorption energy, in eV", "methods_and_checks": ["Plane-wave PAW DFT on slabs in the DFT code, with no zero-point terms. A learned potential proposed the structures, r²SCAN+rVV10 converged them, and any other method is a single point on those. Too few measurements were found to check this sort of step. Against the measured barrier to methyl's desorption from GaAs(001), whose face and coverage needn't be ours, r²SCAN+rVV10 was 0.37 eV too low (19% of its size). On the same structures the error was 0.26 eV (13%) in HSE06-D3(BJ), 0.36 eV (18%) in rev-vdW-DF2, 0.74 eV (38%) in RPBE. RPBE has no dispersion term, so can put a state that dispersion binds, as it does a large adsorbed molecule, far too high. The methods' agreement is therefore also counted without it."], "members": [{"member": "CH₃* → CH₃(g), at a surface N adatom", "r²SCAN+rVV10": 3.61, "HSE06-D3(BJ)": 3.93, "rev-vdW-DF2": 3.85, "RPBE": 3.41}, {"member": "Cl* → Cl(g), at a surface In atom", "r²SCAN+rVV10": 4.05, "HSE06-D3(BJ)": 4.1, "rev-vdW-DF2": 3.77, "RPBE": 3.49}, {"member": "C₂H₅* → C₂H₅(g), at a surface N adatom", "r²SCAN+rVV10": 3.7, "HSE06-D3(BJ)": 4.01, "rev-vdW-DF2": 3.9, "RPBE": 3.28}, {"member": "H* → H(g), at a surface N adatom", "r²SCAN+rVV10": 4.76, "HSE06-D3(BJ)": 4.86, "rev-vdW-DF2": 4.83, "RPBE": 4.56}], "agreement": {"margin": 0.03, "all methods but RPBE": {"on_each_member's_sign": {"agree": 4, "disagree": 0}, "on_each_pair's_order": {"agree": 4, "disagree": 2}}, "all methods": {"on_each_member's_sign": {"agree": 4, "disagree": 0}, "on_each_pair's_order": {"agree": 3, "disagree": 3}}, "HSE06-D3(BJ) against r²SCAN+rVV10": {"on_each_member's_sign": {"agree": 4, "disagree": 0}, "on_each_pair's_order": {"agree": 6, "disagree": 0}, "mean_difference": 0.195, "mean_absolute_difference_as_percent_of_the_mean_size": 4.8, "mean_absolute_difference_in_changes_between_members_as_percent_of_their_mean_size": 26.8}, "rev-vdW-DF2 against r²SCAN+rVV10": {"on_each_member's_sign": {"agree": 4, "disagree": 0}, "on_each_pair's_order": {"agree": 4, "disagree": 2}, "mean_difference": 0.0575, "mean_absolute_difference_as_percent_of_the_mean_size": 4.9, "mean_absolute_difference_in_changes_between_members_as_percent_of_their_mean_size": 44.5}, "RPBE against r²SCAN+rVV10": {"on_each_member's_sign": {"agree": 4, "disagree": 0}, "on_each_pair's_order": {"agree": 5, "disagree": 1}, "mean_difference": -0.345, "mean_absolute_difference_as_percent_of_the_mean_size": 8.6, "mean_absolute_difference_in_changes_between_members_as_percent_of_their_mean_size": 34.2}}}]}